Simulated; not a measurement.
{"material": "Si₀.₄₆₈₇₅Ge₀.₅₃₁₂₅/Si₀.₈₇₅Sn₀.₁₂₅ on Si₀.₇₅Ge₀.₂₅(001)", "family": "junctions of silicon, germanium and tin", "design": {"substrate": "Si0.75Ge0.25", "face": "001", "first": "Si0.46875Ge0.53125", "second": "Si0.875Sn0.125"}, "junction": "Si₀.₄₆₈₇₅Ge₀.₅₃₁₂₅/Si₀.₈₇₅Sn₀.₁₂₅ on Si₀.₇₅Ge₀.₂₅(001)", "substrate": "Si0.75Ge0.25", "face": "001", "method": "VASP. Each layer is strained to the substrate's lattice and relaxed in r²SCAN+rVV10. Its band edges are HSE06's, plus the shift that spin–orbit coupling gives the valence edge in r²SCAN. A superlattice of the two, relaxed in r²SCAN, lines them up. An alloy's conduction edge is the centre of its lowest unfolded valley. Its valence edge comes from the centre of its cell's three top levels, split again by the standard three-band formula, with its parents' calculated splitting under this strain and the cell's own strength of spin–orbit coupling.", "check_against_measurements": {"summary": "Against 19 measured junctions on (001), the barrier for holes missed by 0.10 eV on average, which passed narrowly. Most were measured by only one laboratory each, 17 have pure silicon as one side, and only three differ in tin, by up to 10%. The four barriers for electrons all join silicon to alloys with at most 35% germanium, so those in germanium-rich or tin alloys are unchecked, as are junctions of germanium with its tin alloys, the (110) face and the gaps.", "properties": {"barrier for holes": {"bar": "met", "least_change_taken_as_resolved": "0.2 eV"}, "barrier for electrons": {"bar": "missed, with only four measured junctions against the six needed, though those were 0.05 eV off on average", "least_change_taken_as_resolved": "0.2 eV"}}}, "limits": "The atoms are at rest and the interfaces abrupt. Each layer is taken as coherent and uniform, whether or not it could be grown so. This method's gaps are mostly too small, by up to about 0.3 eV in cubic III–V compounds, 0.5 in cubic II–VI ones and 0.9 in ZnO, so it can close a narrow gap that is really open. Against the centre of the top levels in cells of 256 atoms, in r²SCAN without spin–orbit coupling, an alloy's valence edge was mostly within 0.04 eV, but up to 0.12 too low in alloys of very unlike anions, whose highest, partly localised level lay up to 0.18 above it. The small cell also mixes the valleys, so the conduction edge can lie 0.3 eV above the cell's lowest level, and is then uncertain by about 0.1.", "definition": "A barrier is the step in energy that a carrier meets in passing from the first layer into the second, as the mean of the superlattice's two interfaces. For electrons it is the second layer's conduction edge less the first's, and for holes the first layer's valence edge less the second's.", "barriers_eV": {"HSE06": {"electrons": -0.219, "holes": 0.066}, "HSE06 with spin–orbit coupling": {"electrons": -0.219, "holes": 0.061}}, "alignment_as_calculated": "of type II, with electrons in the second layer and holes in the first, whose edges lie 0.66 eV apart, though its smaller barrier is near enough to zero for the method's error to change the type", "first_layer": {"material": "Si0.46875Ge0.53125", "cell": "one special quasirandom structure of 32 atoms", "unstrained_a_by_Vegards_law_A": 5.548, "mean_strain_in_plane_percent": -1.12, "strain_along_growth_axis_percent": 0.61, "mean_tensile_stress_in_plane_GPa": -1.6, "mean_bond_lengths_A": {"Ge–Ge": 2.429, "Si–Ge": 2.386, "Si–Si": 2.35}, "band_gap_eV": {"HSE06": 0.94, "HSE06 with spin–orbit coupling": 0.879}, "HSE06_valleys_above_conduction_edge_eV": {"Δ": [0.0, 0.0, 0.13], "X": [0.13, 0.12, 0.24], "L": [0.48, 0.49, 0.49, 0.5], "Γ": [1.57]}, "splitting_of_top_two_valence_bands_from_its_parents_under_this_strain_eV": 0.073, "small_cells_own_highest_level_above_the_valence_edge_eV": 0.003, "structure_before_relaxing": {"cell_A": [[7.758, 0.0, 0.0], [0.0, 7.758, 0.0], [0.0, 0.0, 11.214]], "symbols": ["Ge", "Ge", "Ge", "Ge", "Si", "Si", "Si", "Ge", "Ge", "Si", "Ge", "Ge", "Si", "Ge", "Ge", "Ge", "Ge", "Si", "Si", "Si", "Si", "Ge", "Si", "Si", "Ge", "Ge", "Ge", "Si", "Si", "Si", "Ge", "Si"], "positions_A": [[0.0, 0.0, 0.701], [1.94, 0.0, 2.103], [1.94, 1.94, 3.504], [0.0, 1.94, 4.906], [0.0, 0.0, 6.308], [1.94, 0.0, 7.71], [1.94, 1.94, 9.111], [0.0, 1.94, 10.513], [0.0, 3.879, 0.701], [1.94, 3.879, 2.103], [1.94, 5.819, 3.504], [0.0, 5.819, 4.906], [0.0, 3.879, 6.308], [1.94, 3.879, 7.71], [1.94, 5.819, 9.111], [0.0, 5.819, 10.513], [3.879, 0.0, 0.701], [5.819, 0.0, 2.103], [5.819, 1.94, 3.504], [3.879, 1.94, 4.906], [3.879, 0.0, 6.308], [5.819, 0.0, 7.71], [5.819, 1.94, 9.111], [3.879, 1.94, 10.513], [3.879, 3.879, 0.701], [5.819, 3.879, 2.103], [5.819, 5.819, 3.504], [3.879, 5.819, 4.906], [3.879, 3.879, 6.308], [5.819, 3.879, 7.71], [5.819, 5.819, 9.111], [3.879, 5.819, 10.513]]}, "structure_after_relaxing": {"cell_A": [[7.758, 0.0, 0.0], [0.0, 7.758, 0.0], [0.0, 0.0, 11.164]], "symbols": ["Ge", "Ge", "Ge", "Ge", "Si", "Si", "Si", "Ge", "Ge", "Si", "Ge", "Ge", "Si", "Ge", "Ge", "Ge", "Ge", "Si", "Si", "Si", "Si", "Ge", "Si", "Si", "Ge", "Ge", "Ge", "Si", "Si", "Si", "Ge", "Si"], "positions_A": [[-0.036, 0.014, 0.722], [1.955, 0.003, 2.098], [1.97, 1.97, 3.51], [-0.027, 1.939, 4.904], [0.025, 0.013, 6.312], [1.956, 0.031, 7.649], [1.97, 1.912, 9.048], [-0.0, 1.94, 10.41], [0.026, 3.866, 0.722], [1.957, 3.874, 2.098], [1.971, 5.787, 3.512], [0.0, 5.819, 4.941], [-0.031, 3.866, 6.312], [1.954, 3.849, 7.648], [1.971, 5.849, 9.048], [-0.004, 5.819, 10.463], [3.914, 0.012, 0.662], [5.8, 0.03, 2.12], [5.788, 1.911, 3.511], [3.904, 1.939, 4.904], [3.856, 0.011, 6.259], [5.805, 0.026, 7.654], [5.789, 1.967, 9.048], [3.879, 1.94, 10.412], [3.853, 3.868, 0.662], [5.801, 3.85, 2.121], [5.788, 5.85, 3.512], [3.88, 5.818, 4.937], [3.911, 3.868, 6.258], [5.804, 3.852, 7.654], [5.788, 5.788, 9.048], [3.883, 5.819, 10.461]]}}, "second_layer": {"material": "Si0.875Sn0.125", "cell": "one special quasirandom structure of 32 atoms", "unstrained_a_by_Vegards_law_A": 5.569, "mean_strain_in_plane_percent": -1.49, "strain_along_growth_axis_percent": 1.04, "mean_tensile_stress_in_plane_GPa": -2.4, "mean_bond_lengths_A": {"Si–Si": 2.358, "Si–Sn": 2.522, "Sn–Sn": 2.681}, "band_gap_eV": {"HSE06": 0.787, "HSE06 with spin–orbit coupling": 0.721}, "HSE06_valleys_above_conduction_edge_eV": {"Δ": [0.0, 0.0, 0.15], "X": [0.04, 0.08, 0.18], "L": [0.91, 0.89, 0.9, 0.89], "Γ": [1.84]}, "splitting_of_top_two_valence_bands_from_its_parents_under_this_strain_eV": 0.086, "small_cells_own_highest_level_above_the_valence_edge_eV": 0.069, "structure_before_relaxing": {"cell_A": [[7.758, 0.0, 0.0], [0.0, 7.758, 0.0], [0.0, 0.0, 11.296]], "symbols": ["Si", "Si", "Si", "Si", "Si", "Si", "Si", "Si", "Si", "Si", "Si", "Si", "Si", "Si", "Si", "Si", "Si", "Si", "Si", "Sn", "Si", "Sn", "Si", "Sn", "Si", "Si", "Si", "Si", "Si", "Si", "Sn", "Si"], "positions_A": [[0.0, 0.0, 0.706], [1.94, 0.0, 2.118], [1.94, 1.94, 3.53], [0.0, 1.94, 4.942], [0.0, 0.0, 6.354], [1.94, 0.0, 7.766], [1.94, 1.94, 9.178], [0.0, 1.94, 10.59], [0.0, 3.879, 0.706], [1.94, 3.879, 2.118], [1.94, 5.819, 3.53], [0.0, 5.819, 4.942], [0.0, 3.879, 6.354], [1.94, 3.879, 7.766], [1.94, 5.819, 9.178], [0.0, 5.819, 10.59], [3.879, 0.0, 0.706], [5.819, 0.0, 2.118], [5.819, 1.94, 3.53], [3.879, 1.94, 4.942], [3.879, 0.0, 6.354], [5.819, 0.0, 7.766], [5.819, 1.94, 9.178], [3.879, 1.94, 10.59], [3.879, 3.879, 0.706], [5.819, 3.879, 2.118], [5.819, 5.819, 3.53], [3.879, 5.819, 4.942], [3.879, 3.879, 6.354], [5.819, 3.879, 7.766], [5.819, 5.819, 9.178], [3.879, 5.819, 10.59]]}, "structure_after_relaxing": {"cell_A": [[7.758, 0.0, 0.0], [0.0, 7.758, 0.0], [0.0, 0.0, 11.253]], "symbols": ["Si", "Si", "Si", "Si", "Si", "Si", "Si", "Si", "Si", "Si", "Si", "Si", "Si", "Si", "Si", "Si", "Si", "Si", "Si", "Sn", "Si", "Sn", "Si", "Sn", "Si", "Si", "Si", "Si", "Si", "Si", "Sn", "Si"], "positions_A": [[0.022, 0.006, 0.704], [1.902, -0.017, 2.14], [1.825, 1.954, 3.397], [0.038, 1.957, 4.865], [0.133, -0.009, 6.168], [1.886, -0.043, 7.732], [1.83, 1.936, 9.035], [0.032, 1.965, 10.56], [0.041, 3.886, 0.724], [1.903, 3.892, 2.136], [1.92, 5.793, 3.515], [0.022, 5.797, 4.887], [0.028, 3.887, 6.273], [1.905, 3.914, 7.741], [1.909, 5.815, 9.179], [0.132, 5.813, 10.679], [3.859, -0.082, 0.836], [5.859, -0.039, 2.112], [5.935, 1.937, 3.42], [3.848, 1.952, 4.875], [3.73, -0.116, 6.305], [5.852, 0.064, 7.631], [5.946, 2.065, 9.127], [3.866, 1.958, 10.562], [3.845, 3.967, 0.857], [5.86, 3.914, 2.113], [5.84, 5.816, 3.544], [3.857, 5.785, 4.901], [3.865, 3.969, 6.409], [5.865, 3.833, 7.639], [5.818, 5.72, 9.295], [3.728, 5.809, 10.697]]}}, "superlattice_before_relaxing": {"cell_A": [[7.758, 0.0, 0.0], [0.0, 7.758, 0.0], [0.0, 0.0, 33.626]], "symbols": ["Ge", "Ge", "Ge", "Ge", "Si", "Si", "Si", "Ge", "Ge", "Si", "Ge", "Ge", "Si", "Ge", "Ge", "Ge", "Ge", "Si", "Si", "Si", "Si", "Ge", "Si", "Si", "Ge", "Ge", "Ge", "Si", "Si", "Si", "Ge", "Si", "Ge", "Ge", "Ge", "Ge", "Ge", "Si", "Ge", "Ge", "Ge", "Si", "Si", "Si", "Ge", "Ge", "Ge", "Si", "Si", "Si", "Si", "Si", "Si", "Si", "Si", "Si", "Si", "Si", "Si", "Si", "Si", "Si", "Si", "Si", "Si", "Si", "Si", "Sn", "Si", "Sn", "Si", "Sn", "Si", "Si", "Si", "Si", "Si", "Si", "Sn", "Si", "Si", "Si", "Si", "Si", "Si", "Si", "Si", "Si", "Si", "Si", "Si", "Sn", "Si", "Si", "Si", "Si"], "positions_A": [[7.722, 0.014, 0.722], [1.955, 0.003, 2.098], [1.97, 1.97, 3.51], [7.732, 1.939, 4.904], [0.025, 0.013, 6.312], [1.956, 0.031, 7.649], [1.97, 1.912, 9.048], [0.0, 1.94, 10.41], [0.026, 3.866, 0.722], [1.957, 3.874, 2.098], [1.971, 5.787, 3.512], [0.0, 5.819, 4.941], [7.727, 3.866, 6.312], [1.954, 3.849, 7.648], [1.971, 5.849, 9.048], [7.754, 5.819, 10.463], [3.914, 0.012, 0.662], [5.8, 0.03, 2.12], [5.788, 1.911, 3.511], [3.904, 1.939, 4.904], [3.856, 0.011, 6.259], [5.805, 0.026, 7.654], [5.789, 1.967, 9.048], [3.879, 1.94, 10.412], [3.853, 3.868, 0.662], [5.801, 3.85, 2.121], [5.788, 5.85, 3.512], [3.88, 5.818, 4.937], [3.911, 3.868, 6.258], [5.804, 3.852, 7.654], [5.788, 5.788, 9.048], [3.883, 5.819, 10.461], [7.722, 0.014, 11.886], [1.955, 0.003, 13.261], [1.97, 1.97, 14.674], [7.732, 1.939, 16.067], [0.026, 3.866, 11.886], [1.957, 3.874, 13.262], [1.971, 5.787, 14.676], [0.0, 5.819, 16.105], [3.914, 0.012, 11.826], [5.8, 0.03, 13.284], [5.788, 1.911, 14.674], [3.904, 1.939, 16.068], [3.853, 3.868, 11.826], [5.801, 3.85, 13.285], [5.788, 5.85, 14.676], [3.88, 5.818, 16.1], [0.022, 0.006, 17.449], [1.902, 7.741, 18.886], [1.825, 1.954, 20.142], [0.038, 1.957, 21.61], [0.133, 7.75, 22.913], [1.886, 7.715, 24.478], [1.83, 1.936, 25.78], [0.032, 1.965, 27.305], [0.041, 3.886, 17.47], [1.903, 3.892, 18.881], [1.92, 5.793, 20.261], [0.022, 5.797, 21.633], [0.028, 3.887, 23.018], [1.905, 3.914, 24.486], [1.909, 5.815, 25.925], [0.132, 5.813, 27.424], [3.859, 7.677, 17.581], [5.859, 7.72, 18.858], [5.935, 1.937, 20.165], [3.848, 1.952, 21.62], [3.73, 7.642, 23.05], [5.852, 0.064, 24.377], [5.946, 2.065, 25.873], [3.866, 1.958, 27.307], [3.845, 3.967, 17.602], [5.86, 3.914, 18.858], [5.84, 5.816, 20.29], [3.857, 5.785, 21.647], [3.865, 3.969, 23.154], [5.865, 3.833, 24.384], [5.818, 5.72, 26.041], [3.728, 5.809, 27.442], [0.022, 0.006, 28.703], [1.902, 7.741, 30.139], [1.825, 1.954, 31.396], [0.038, 1.957, 32.864], [0.041, 3.886, 28.723], [1.903, 3.892, 30.135], [1.92, 5.793, 31.515], [0.022, 5.797, 32.886], [3.859, 7.677, 28.835], [5.859, 7.72, 30.111], [5.935, 1.937, 31.419], [3.848, 1.952, 32.874], [3.845, 3.967, 28.856], [5.86, 3.914, 30.112], [5.84, 5.816, 31.543], [3.857, 5.785, 32.901]]}, "superlattice_after_relaxing": {"cell_A": [[7.758, 0.0, 0.0], [0.0, 7.758, 0.0], [0.0, 0.0, 33.626]], "symbols": ["Ge", "Ge", "Ge", "Ge", "Si", "Si", "Si", "Ge", "Ge", "Si", "Ge", "Ge", "Si", "Ge", "Ge", "Ge", "Ge", "Si", "Si", "Si", "Si", "Ge", "Si", "Si", "Ge", "Ge", "Ge", "Si", "Si", "Si", "Ge", "Si", "Ge", "Ge", "Ge", "Ge", "Ge", "Si", "Ge", "Ge", "Ge", "Si", "Si", "Si", "Ge", "Ge", "Ge", "Si", "Si", "Si", "Si", "Si", "Si", "Si", "Si", "Si", "Si", "Si", "Si", "Si", "Si", "Si", "Si", "Si", "Si", "Si", "Si", "Sn", "Si", "Sn", "Si", "Sn", "Si", "Si", "Si", "Si", "Si", "Si", "Sn", "Si", "Si", "Si", "Si", "Si", "Si", "Si", "Si", "Si", "Si", "Si", "Si", "Sn", "Si", "Si", "Si", "Si"], "positions_A": [[7.71, 0.012, 0.66], [1.922, -0.02, 2.098], [1.966, 1.976, 3.483], [7.734, 1.94, 4.902], [0.026, 0.029, 6.341], [1.96, 0.036, 7.669], [1.973, 1.911, 9.072], [0.002, 1.94, 10.436], [0.005, 3.876, 0.65], [1.92, 3.905, 2.085], [1.928, 5.786, 3.542], [0.002, 5.818, 5.011], [7.728, 3.851, 6.341], [1.959, 3.842, 7.668], [1.972, 5.849, 9.067], [7.756, 5.816, 10.492], [3.922, -0.115, 0.742], [5.831, 0.001, 2.137], [5.79, 1.914, 3.498], [3.9, 1.941, 4.893], [3.852, 0.013, 6.261], [5.799, 0.031, 7.672], [5.785, 1.968, 9.073], [3.878, 1.939, 10.436], [3.862, 4.003, 0.73], [5.828, 3.883, 2.137], [5.826, 5.853, 3.562], [3.874, 5.819, 4.934], [3.909, 3.867, 6.262], [5.798, 3.846, 7.671], [5.787, 5.786, 9.068], [3.882, 5.816, 10.487], [7.724, 0.015, 11.918], [1.963, 0.007, 13.296], [1.975, 1.957, 14.742], [7.725, 1.928, 16.137], [0.033, 3.861, 11.924], [1.965, 3.862, 13.312], [1.99, 5.791, 14.708], [-0.012, 5.819, 16.078], [3.914, 0.016, 11.849], [5.795, 0.035, 13.312], [5.789, 1.907, 14.725], [3.916, 1.928, 16.142], [3.849, 3.859, 11.855], [5.797, 3.836, 13.313], [5.772, 5.846, 14.682], [3.896, 5.818, 16.15], [-0.002, -0.043, 17.506], [1.934, 7.723, 18.844], [1.83, 1.966, 20.07], [0.064, 1.958, 21.582], [0.148, 7.739, 22.874], [1.885, 7.713, 24.458], [1.828, 1.937, 25.755], [0.038, 1.973, 27.284], [-0.026, 3.909, 17.483], [1.932, 3.901, 18.774], [1.959, 5.775, 20.211], [0.035, 5.789, 21.574], [0.039, 3.891, 22.986], [1.903, 3.915, 24.468], [1.91, 5.816, 25.903], [0.141, 5.811, 27.406], [3.892, 7.753, 17.51], [5.836, 7.728, 18.877], [5.937, 1.93, 20.187], [3.828, 1.955, 21.597], [3.725, 7.646, 23.034], [5.861, 0.064, 24.348], [5.95, 2.069, 25.853], [3.86, 1.966, 27.288], [3.914, 3.872, 17.488], [5.836, 3.893, 18.882], [5.809, 5.811, 20.282], [3.853, 5.778, 21.65], [3.863, 3.962, 23.145], [5.873, 3.833, 24.359], [5.818, 5.718, 26.026], [3.718, 5.806, 27.428], [0.024, 0.012, 28.671], [1.891, 7.756, 30.12], [1.817, 1.926, 31.445], [-0.03, 1.939, 32.852], [0.06, 3.888, 28.715], [1.892, 3.893, 30.187], [1.904, 5.843, 31.534], [-0.017, 5.829, 32.895], [3.85, 7.68, 28.811], [5.86, 7.724, 30.065], [5.932, 1.95, 31.349], [3.9, 1.939, 32.855], [3.819, 3.969, 28.855], [5.861, 3.925, 30.06], [5.851, 5.82, 31.49], [3.891, 5.829, 32.844]]}, "run_times": ["r²SCAN+rVV10 relaxation of a strained layer in VASP, 2 runs (32 atoms): 892 to 1,434 s each on 16 vCPUs (AMD EPYC).", "r²SCAN and HSE06 levels of a strained layer in VASP, 2 runs (32 atoms): 588 to 1,890 s each on 16 vCPUs (AMD EPYC, Intel Xeon).", "r²SCAN levels of a strained layer, without and with spin–orbit coupling, in VASP, 2 runs (32 atoms): 381 to 448 s each on 16 vCPUs (AMD EPYC).", "r²SCAN relaxation of the superlattice in VASP (96 atoms): 4,621 s on 60 vCPUs (AMD EPYC)."]}